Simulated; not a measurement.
{"formula": "C14H6Ag2N2NiO10", "space_group": "P-1", "property": "relaxed structure and formation energy", "method": {"name": "r²SCAN+rVV10", "program": "dft", "known_error": "On molecular and organic crystals with hydrogen in our tests, none with a Hubbard U, it put 14 formation energies 0.1 eV per atom below their measured enthalpies, and made volumes 5% too small, on average. Its competing phases and elements may have used one too. Put on one zero, their energies agreed within 0.13 meV per atom in nine of ten, but about one magnetic run in fifty ended in another state."}, "notes": ["The hull is built from a list of measured and predicted phases of these elements, in the same method. Most of those were relaxed by a learned potential and then loosely by DFT, which in a few left the potential's cell as it was.", "In our tests the cohesive energies of 22 transition metals missed by 0.4 eV per atom on average, and a compound carries its elements' errors in proportion.", "An organic compound can lie far above the hull and still keep, since its bonds change only over high barriers.", "The groups are judged by their atoms' distances, and leave out bonds to metals.", "A label such as C1 counts that element's sites, in the structure's order.", "Our list of phases has no other structure of this formula, so none was compared.", "Its gap is called direct or indirect in the zone of the magnetic cell, which is twice as large as the crystal's primitive cell and folds its bands.", "Without a U, the gap in r²SCAN+rVV10 of a compound with moments on an open d shell can be several times too narrow.", "r²SCAN+rVV10 can choose the wrong magnetic order, or give one to a crystal that really has none."], "caution": "Some of these results are doubtful; see the notes after them.", "values": {"formation_energy_eV_per_atom": -0.408, "energy_above_hull_meV_per_atom": 335, "cohesive_energy_eV_per_atom": 5.3, "band_gap_eV": 2.1, "gap_is_direct": false, "least_direct_gap_eV": 2.21, "density_g_per_cm3": 2.9, "volume_Å3_per_atom": 10.43, "magnetic_order": "antiferromagnetic", "kind_of_order_is_decided_in_this_method": true, "net_moment_μB_per_formula_unit": 0.0, "covalent_groups_of_non_metals_per_formula_unit": {"C7H3NO5": 2}, "dimensions_of_bonding": 2, "is_polar": false, "nearest_neighbours_Å": {"C–H": 1.08, "C–O": 1.25, "O–N": 1.33, "C–N": 1.35, "Ni–O": 1.97, "Ag–O": 2.22}, "neighbours": {"Ag": "4 O at 2.22 to 2.68 Å and 1 Ag at 2.87 Å [AgO₄, with angles of 75 to 149°; 1 more O at 3.05 Å]", "Ni": "6 O (2 at 1.97, 2 at 2.06 and 2 at 2.12 Å) [NiO₆ octahedron]", "C1, C3 and C4": "1 H at 1.08 Å and 2 C at 1.38 to 1.39 Å (C–C–C 119 to 121°)", "C2 and C5": "1 N at 1.35 Å and 2 C at 1.38 to 1.51 Å", "C6 and C7": "2 O at 1.25 to 1.26 Å (126 to 128° apart) and 1 C at 1.51 Å", "O1": "1 N at 1.33 Å, 1 Ni at 1.97 Å (N–O–Ni 115°) and 1 Ag at 2.45 Å", "O2 and O5": "1 C at 1.25 Å and 1 Ag at 2.22 to 2.24 Å (C–O–Ag 112 to 124°)", "O3": "1 C at 1.26 Å, 1 Ni at 2.06 Å (C–O–Ni 120°) and 1 Ag at 2.68 Å", "O4": "1 C at 1.25 Å and 1 Ni at 2.12 Å (C–O–Ni 120°)", "N": "1 O at 1.33 Å and 2 C at 1.35 Å", "H1, H2 and H3": "1 C at 1.08 Å"}, "shortest_distances_of_other_pairs_Å": {"Ag–C": 2.93, "Ag–Ni": 3.97}, "lowest_mixture_of_other_formulas": [{"formula": "NH4HCO3", "space_group": "Pccn", "share_of_atoms": 0.286, "formation_energy_eV_per_atom": -0.965, "structure_is_from": "the Materials Project"}, {"formula": "C", "share_of_atoms": 0.271}, {"formula": "NiCO3", "space_group": "R-3c", "share_of_atoms": 0.143, "formation_energy_eV_per_atom": -1.456, "structure_is_from": "the Materials Project"}, {"formula": "CO2", "space_group": "Pa-3", "share_of_atoms": 0.129, "formation_energy_eV_per_atom": -1.384, "structure_is_from": "the Materials Project"}, {"formula": "C3H3O3N3", "space_group": "C2/c", "share_of_atoms": 0.114, "formation_energy_eV_per_atom": -0.711, "structure_is_from": "the Materials Project"}, {"formula": "Ag", "share_of_atoms": 0.057}], "energy_above_that_mixture_meV_per_atom": 335}, "measured": ["Measured at 298 K: a = 4.974 Å, b = 8.846 Å, c = 9.148 Å, α = 93.83°, β = 94.93° and γ = 103.06° (Acta Crystallographica C, 2007; COD 2016240). The relaxed volume is 6.2% smaller. In the measured cell, the relaxed fractional coordinates put the farthest atom 0.44 Å from its measured place. One Ni atom's 4 nearest O in the measured crystal lie at a mean of 1.94 Å, and in the relaxed one the same atoms lie at a mean of 2.02 Å. Either the calculation or the measurement may be at fault, since published coordinates are often much less sure than the cell.", "Measured: volume 11.12 Å³/atom (298 K, diffraction)."], "structure": {"cell": {"a": 4.836, "b": 8.613, "c": 9.15, "alpha": 93.63, "beta": 95.32, "gamma": 105.09}, "sites": [["Ag", "2i", 0.4047, 0.0318, 0.6398], ["Ni", "1a", 0, 0, 0], ["C", "2i", 0.006, 0.4303, 0.7518], ["C", "2i", 0.1362, 0.3378, 0.3215], ["C", "2i", 0.1534, 0.5, 0.3455], ["C", "2i", 0.1863, 0.5268, 0.8682], ["C", "2i", 0.2025, 0.6894, 0.8893], ["C", "2i", 0.2891, 0.2405, 0.4146], ["C", "2i", 0.4047, 0.8029, 0.0091], ["O", "2i", 0.0573, 0.9087, 0.8056], ["O", "2i", 0.1886, 0.2002, 0.5322], ["O", "2i", 0.3046, 0.8945, 0.09], ["O", "2i", 0.34, 0.2064, 0.9794], ["O", "2i", 0.4972, 0.7898, 0.6357], ["N", "2i", 0.0352, 0.7514, 0.7956], ["H", "2i", 0.0039, 0.6965, 0.2648], ["H", "2i", 0.2853, 0.5702, 0.4413], ["H", "2i", 0.3134, 0.4742, 0.9437]], "relaxed_in": "r²SCAN+rVV10", "before_relaxation": {"source": "a measured one from the Crystallography Open Database", "space_group": "P-1", "cell": {"a": 4.974, "b": 8.846, "c": 9.148, "alpha": 93.83, "beta": 94.93, "gamma": 103.06}, "sites": [["Ag", "2i", 0.4236, 0.049, 0.6651], ["Ni", "1a", 0, 0, 0], ["C", "2i", 0.0028, 0.4459, 0.744], ["C", "2i", 0.145, 0.3259, 0.3221], ["C", "2i", 0.1588, 0.4841, 0.3478], ["C", "2i", 0.1756, 0.5351, 0.86], ["C", "2i", 0.1868, 0.6928, 0.886], ["C", "2i", 0.3002, 0.2321, 0.418], ["C", "2i", 0.3704, 0.7922, 0.0142], ["O", "2i", 0.0404, 0.9129, 0.808], ["O", "2i", 0.2031, 0.1999, 0.5355], ["O", "2i", 0.2719, 0.8926, 0.0873], ["O", "2i", 0.4012, 0.2355, 0.9547], ["O", "2i", 0.4893, 0.7982, 0.6273], ["N", "2i", 0.0207, 0.7562, 0.7937], ["H", "2i", 0.0047, 0.6599, 0.2721], ["H", "2i", 0.2759, 0.5426, 0.4263], ["H", "2i", 0.2858, 0.4887, 0.9215]]}}, "notes_on_the_results": {"notes": ["DFT reaches this structure both by itself and after a learned potential has taken the relaxation's first steps. No distortion of lower symmetry was looked for, except any that an order of spins or orbitals brings, so the crystal may be unstable against one.", "The crystal's relaxation moved far from the starting structure.", "Its volume ends 6% smaller than in the measured structure from which it began. The calculation leaves out thermal and zero-point expansion.", "Through its 4 O, Ag shares corners with 2 Ni. Through its 6 O, Ni shares corners with 4 Ag. That count leaves out C and N.", "The strongest bonds, judged by their lengths, form layers, and the shortest contact between those is H–H at 1.92 Å. Between atoms other than H it is C–O at 3.08 Å.", "The formation energy is relative to fcc Ag, ferromagnetic fcc Ni, graphite, O₂ molecules, N₂ molecules and H₂ molecules."]}, "run_times": {"relaxation_and_ground_state": ["The learned potential PET-OMat, first guess at the structure, which DFT may not use (35 atoms): 19 s on 4 vCPUs (Intel Xeon).", "r²SCAN+rVV10 single point, 17 runs: from 7 s (35 atoms, 16 k-points, light settings) to 35 s (35 atoms, 120 k-points, spin-polarised) on 16 vCPUs (AMD EPYC), summing to 4.5 min.", "r²SCAN+rVV10 relaxation, 6 runs (spin-polarised): from 20 s (35 atoms, 30 k-points, 2 steps) to 77 s (70 atoms, 60 k-points, 2 steps) on 16 vCPUs (AMD EPYC), summing to 4.0 min.", "r²SCAN+rVV10 single point with band energies, 2 runs (70 atoms, 60 k-points, spin-polarised): 75 s (bands at 15 k-points) and 2.1 min (bands at 69 k-points) on 16 vCPUs (AMD EPYC).", "Together these used 3.2 vCPU-hours."]}}